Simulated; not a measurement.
{"formula": "Pt2CuAu", "space_group": "R-3m", "property": "Bader charges", "method": {"name": "r²SCAN, with Bader's analysis of the density", "program": "our DFT code", "known_error": "In our tests on over 100 crystals, our DFT code's and VASP's mean charges of an element differed by 0.01 e in the median, and by about 0.3 e at most, in perchlorates, where our DFT code's match a calculation with all the electrons."}, "notes": ["A Bader charge is not an oxidation state: in a salt it's usually smaller, and in an alloy it also counts how the atoms share the space.", "Our own script averages the atoms' charges, and gives any maximum of the density on a bond between two like atoms of a non-metal or metalloid to those atoms.", "Electrons between the atoms, as in an electride, count as an atom's unless the density has a maximum there.", "The values leave out spin–orbit coupling."], "values": {"mean_charges_e": {"Pt": -0.21, "Cu": 0.39, "Au": 0.04}, "mean_basin_volumes_Å3": {"Pt": 16.6, "Cu": 10.8, "Au": 16.1}}, "structure": {"cell": {"a": 2.771, "c": 27.074}, "sites": [["Pt", "6c", 0, 0, 0.2569], ["Cu", "3a", 0, 0, 0], ["Au", "3b", 0, 0, 0.5]], "relaxed_in": "r²SCAN", "starting_structure": "a calculated one from the Alexandria database"}, "ground_state": {"method": "r²SCAN", "program": "our DFT code", "energy_above_hull_meV_per_atom": 33, "magnetic_order": "none"}, "run_times": {"this_property": ["Our DFT code, r²SCAN single point with Bader charges (4 atoms, 3,456 k-points): 24 s on 4 vCPUs (AMD EPYC)."]}}